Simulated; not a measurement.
{"formula": "C6H5NO5S", "space_group": "P-1", "property": "effective masses", "method": {"name": "r²SCAN+rVV10 without spin–orbit coupling or phonons, as the bare bands' conductivity masses, averaged over each edge's carriers at 300 K", "program": "The DFT code and BoltzTraP2 26.3.1"}, "notes": ["A carrier's mass is the harmonic mean over directions.", "The distance to the next band is the least at one k-point, among the states within 0.1 eV of the edge.", "A density-of-states mass gives the effective density of states at 300 K, and can lie under the conductivity mass where a band isn't parabolic.", "Values are capped at 50 mₑ. A heavier mass is only rough, and the interpolation's noise can make it far too light.", "Coordinates of k are in the reciprocal axes of the conventional cell.", "The remaining notes are on the crystal's structure and ground state.", "In a crystal of molecules, the gap in r²SCAN+rVV10 was typically 35 to 45% narrower than by G₀W₀ in our tests."], "structure": {"cell": {"a": 6.721, "b": 7.773, "c": 8.622, "alpha": 61.34, "beta": 84.53, "gamma": 65.39}, "sites": [["C", "2i", 0.0962, 0.1975, 0.2693], ["C", "2i", 0.0911, 0.471, 0.3218], ["C", "2i", 0.1278, 0.4017, 0.7498], ["C", "2i", 0.1241, 0.6803, 0.8044], ["C", "2i", 0.2359, 0.4801, 0.8103], ["C", "2i", 0.2507, 0.7532, 0.875], ["H", "2i", 0.1892, 0.5174, 0.3732], ["H", "2i", 0.2126, 0.2448, 0.7572], ["H", "2i", 0.2242, 0.879, 0.0282], ["H", "2i", 0.3543, 0.1849, 0.3875], ["H", "2i", 0.4077, 0.3842, 0.8663], ["O", "2i", 0.1201, 0.8184, 0.3775], ["O", "2i", 0.1415, 0.8299, 0.9793], ["O", "2i", 0.3373, 0.9437, 0.1395], ["O", "2i", 0.4365, 0.7318, 0.8425], ["O", "2i", 0.4476, 0.8516, 0.4389], ["N", "2i", 0.1925, 0.2771, 0.3307], ["S", "2i", 0.2664, 0.9248, 0.3104]], "relaxed_in": "r²SCAN+rVV10", "starting_structure": "a measured one from the Crystallography Open Database"}, "values": {"electron_mass_mₑ": 5.9, "electron_masses_by_direction_mₑ": {"at 2° from c": 2.1, "at 7° from a": "over 50", "normal to the ac plane": "over 50"}, "electron_density_of_states_mass_mₑ": 13, "effective_density_of_conduction_states_at_300_K_per_cm3": 1.1e+21, "conduction_bottom_at": "near k = (0.28, 0.28, 0.54)", "distance_to_the_next_conduction_band_eV": 0.15, "hole_mass_mₑ": 25, "hole_masses_by_direction_mₑ": {"at 6° from the normal to the ab plane": 11, "at 7° from [110]": "over 50", "at 5° from [1−10]": "over 50"}, "hole_density_of_states_mass_mₑ": 20, "effective_density_of_valence_states_at_300_K_per_cm3": 2.2e+21, "valence_top_at": "near k = (0.59, 0.32, −0.12)", "distance_to_the_next_valence_band_eV": 0.0}, "ground_state": {"method": "r²SCAN+rVV10", "program": "dft", "energy_above_hull_meV_per_atom": 213, "magnetic_order": "none"}, "notes_on_the_results": {"notes": ["Electrons, whose edge lies at a point near k = (0.28, 0.28, 0.54): 2.06 mₑ at 2° from c, 71 at 7° from a and 150 normal to the ac plane, with a harmonic mean of 5.93. Their density-of-states mass, with all bands and valleys, is 12.7 mₑ. At the edge's own wavevector, the next band lies 0.31 eV higher. Among the states within 0.1 eV of the edge, that vertical distance falls to about 0.15 eV.", "Holes, whose edge lies at a point near k = (0.59, 0.32, −0.12): 11.1 mₑ at 6° from the normal to the ab plane, 53 at 7° from [110] and 82 at 5° from [1−10], with a harmonic mean of 24.8. Their density-of-states mass, with all bands and valleys, is 20.0 mₑ. At the edge's own wavevector, the next band lies 0.10 eV lower. Among the states within 0.1 eV of the edge, that vertical distance falls to zero.", "The remaining notes are on the crystal's structure and ground state.", "Its volume ends 5% smaller than in the measured structure from which it began. The calculation leaves out thermal and zero-point expansion."], "on_the_method": {"known_error": "We have no test on crystals of molecules or on bands as narrow as its electrons' and holes', whose masses depend strongly on the functional, and whose real carriers often hop as small polarons."}}, "run_times": {"this_property": ["r²SCAN+rVV10 single point with band energies, 5 runs (36 atoms, 36 k-points): from 7 s (bands at 2 k-points) to 35 s (bands at 320 k-points) on 16 vCPUs, summing to 1.8 min.", "BoltzTraP2, band interpolation and Boltzmann transport (36 atoms, 9 bands, 359 irreducible k-points): 7 s on 4 vCPUs (AMD EPYC).", "Together these used 28 vCPU-minutes."]}}